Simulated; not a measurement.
{"formula": "K2NiAs2", "space_group": "Cmcm", "property": "band gap", "method": {"name": "HSE06, without phonons or spin–orbit coupling, but for the values that name the coupling", "program": "dft", "known_error": "In our tests on eight compounds of Cr, Fe, Co or Ni without moments, HSE06's gap was always wider than the measured one, by 0.5 to 2.3 eV, about as much as it lay above plain r²SCAN's."}, "notes": ["HSE06's band edges were sought on its k-mesh, at points where the ground state's bands lie at or near their edges, and where its own levels pointed to a narrower gap. So a place that symmetry doesn't fix is usually taken from those bands, and is only rough.", "Coordinates of k are in the reciprocal axes of the conventional cell."], "structure": {"cell": {"a": 6.54, "b": 13.788, "c": 5.689}, "sites": [["K", "4c", 0, 0.2073, 0.25], ["K", "4c", 0, 0.5914, 0.25], ["Ni", "4a", 0, 0, 0], ["As", "8g", 0.185, 0.8978, 0.25]], "relaxed_in": "r²SCAN+rVV10", "starting_structure": "a measured one from the Crystallography Open Database"}, "values": {"band_gap_eV": 1.4, "gap_type": "direct", "valence_top_at": "near k = (0.49, 0, 0)", "conduction_bottom_at": "near k = (0.49, 0, 0)", "least_direct_gap_eV": 1.4, "band_gap_with_spin_orbit_eV": 1.4}, "ground_state": {"method": "r²SCAN+rVV10", "program": "dft", "energy_above_hull_meV_per_atom": 0, "band_gap_eV": 0.33, "magnetic_order": "none"}, "notes_on_the_results": {"notes": ["The valence bands are as high at the zone-boundary point k = (0, 1, 0), to within 0.01 eV.", "Spin–orbit coupling doesn't change the gap in r²SCAN on this structure, and so is taken not to change HSE06's."]}, "run_times": {"this_property": ["HSE06 single point with band energies (10 atoms, 75 k-points, bands at 6 k-points): 42 s on 16 vCPUs (AMD EPYC).", "r²SCAN single point, 2 runs (10 atoms): 5 s (32 k-points) and 11 s (160 k-points) on 4 vCPUs (AMD EPYC).", "r²SCAN single point with band energies (10 atoms, 96 k-points, bands at 95 k-points): 9 s on 16 vCPUs (AMD EPYC).", "r²SCAN single point with band energies (10 atoms, 96 k-points, bands at 12 k-points): 9 s on 4 vCPUs (AMD EPYC).", "r²SCAN+SOC single point with band energies (10 atoms, 75 k-points, with a search for the band edges over many further k-points): 18 s on 16 vCPUs (AMD EPYC).", "Together these used 20 vCPU-minutes.", "Of these, the runs added for a study of the band edges with spin–orbit coupling (methods run: r²SCAN, r²SCAN+SOC) used 8.9 vCPU-minutes.", "A calculation may also rest on runs that weren't added for it."]}}